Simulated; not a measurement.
{"material": "amorphous Hf₀.₈Er₀.₂O₁.₉ on InP", "family": "amorphous insulators on silicon, germanium and other cubic channels", "design": {"channel": "InP", "host": "Hf", "guest": "Er", "share": 0.2, "nitrogen": 0}, "what": "one periodic stack of amorphous Hf₀.₈Er₀.₂O₁.₉ and InP(001), with two interfaces", "formula": "Er10Hf40In48O107P40", "method": "A stack is periodic, with two abrupt interfaces on InP(001), and has no native oxide, interlayer, hydrogen or fixed charge. Both of the channel's faces end in In. The insulator has just enough extra anions to take the electrons of the faces' cut bonds. The insulator was melted and quenched between the faces by the learned potential PET-MAD, with every mass set to 25 u, under restraints that keep the channel whole, its back bonds free of anions, the anions apart and the film unpolarised. Then r²SCAN relaxed it for up to about eight steps at one k-point, with the channel's inner planes held, and lined up the two sides by the potentials at their atoms. The insulator's edges are medians over 6 cells of the glass alone, which PET-MAD quenched and r²SCAN relaxed. They are from PBE0 with 1/ε∞ of exact exchange, in one snapshot of PET-MAD's zero-point and 300 K vibrations. The channel's edges are HSE06's at r²SCAN's lattice, with the valence edge raised as spin–orbit coupling raises r²SCAN's. The code is our DFT code, but for the channel's lattice and spin–orbit shift and the glass's ε∞, which are VASP's.", "check_against_measurements": {"summary": "This method failed its check, against internal photoemission from one group on 12 channels and photoemission from seven groups on silicon. Between channels, a change in the insulator's conduction edge over the channel's valence edge was 0.68 eV off (root mean square), where 0.5 was allowed and predicting no change gives 0.70. A change of insulator was 0.69 eV off for electrons, against 0.64, and 0.87 for holes, against 0.92. Without silica, both were about twice as far off as predicting no change. Against internal photoemission, the conduction edges of insulators other than silica lay 0.5 eV too low on silicon, on average, and 0.5 eV too high on germanium. Barriers for holes were 0.7 eV too high on average, and Al₂O₃'s and HfO₂'s on silicon 0.9 to 2.3 eV too high. Nine of the alloy channels weren't compared, SiGe among them. The channel's gap, which the barrier for electrons subtracts, is unchecked, as are the density, the permittivity and the bonds.", "properties": {}}, "known_limit": "Where our DFT code holds a lanthanide's 4f shell in the core, it uses pslibrary's PAW files with an added f projector. That projector was set by agreement with VASP, so a repeat in VASP isn't wholly independent.", "caveats": ["The potential feels no long-range field, and it sets where the ions near the interface end up, and so the interface's dipole. Melting eight pairs again in r²SCAN moved their mean barriers by up to 0.7 eV, and the standard errors leave that out.", "A stack has a gap if r²SCAN gives it over 0.3 eV at its one k-point. The others are averaged in, and the mean is unsound if they are the majority.", "The learned potential treated Er as Y. DFT has Er with its 4f shell in the core, so the edges leave out any 4f levels.", "By our own rule, a cell is partly crystallised if its cations' strongest Bragg peak is over half a perfect crystal's. Glassy ones have 0.15 to 0.4 of it, and some lie between.", "The hybrid's gaps of these glasses can miss those of real films by about 2 eV either way. Silica's is 9.9 eV against a measured 8.9 (Afanas'ev and Stesmans, 2000)."], "this_stack": {"electron_barrier_ev": 2.617, "hole_barrier_ev": 2.287, "r2scan_gap_at_one_k_point_ev": 1.605}, "mean_of_all_stacks": {"electron_barrier_ev": 2.725, "hole_barrier_ev": 2.181, "percent_with_a_gap": 100.0}, "partly_crystallised": false, "strongest_bragg_peak_of_the_cations": 0.319, "mean_atom_of_the_channel_faces": {"bonds_to_insulator_anions": 2.375, "bonds_to_insulator_cations": 0.062, "bonds_along_the_face": 0.0, "share_with_under_four_bonds": 0.0}, "largest_force_left_ev_angstrom": 0.093, "quench_ps": 13.8, "structure_from_learned_potential": {"lattice_angstrom": [[11.81, 0.0, 0.0], [0.0, 11.81, 0.0], [0.0, 0.0, 32.732]], "sites_fractional": [["In", 0.9988, 0.9757, 0.4427], ["In", 0.2794, 0.2619, 0.4488], ["In", 0.0199, 0.5357, 0.4523], ["In", 0.2556, 0.7403, 0.471], ["In", 0.483, 0.9713, 0.4571], ["In", 0.7009, 0.1885, 0.4562], ["In", 0.5072, 0.4985, 0.4403], ["In", 0.7314, 0.8095, 0.4678], ["P", 0.1265, 0.3792, 0.412], ["P", 0.3788, 0.1169, 0.4045], ["P", 0.1372, 0.8549, 0.4064], ["P", 0.37, 0.6355, 0.4089], ["P", 0.6367, 0.3582, 0.4081], ["P", 0.8699, 0.122, 0.4075], ["P", 0.6209, 0.8776, 0.4052], ["P", 0.8646, 0.6375, 0.4119], ["In", 0.9978, 0.2519, 0.3631], ["In", 0.246, 0.9961, 0.3615], ["In", 0.9959, 0.7453, 0.3622], ["In", 0.2504, 0.5027, 0.3622], ["In", 0.4993, 0.2468, 0.3604], ["In", 0.7497, 0.9993, 0.36], ["In", 0.4988, 0.7501, 0.3607], ["In", 0.759, 0.5032, 0.3633], ["P", 0.125, 0.125, 0.3157], ["P", 0.375, 0.375, 0.3157], ["P", 0.125, 0.625, 0.3157], ["P", 0.375, 0.875, 0.3157], ["P", 0.625, 0.125, 0.3157], ["P", 0.875, 0.375, 0.3157], ["P", 0.625, 0.625, 0.3157], ["P", 0.875, 0.875, 0.3157], ["In", 0.0, 0.0, 0.2706], ["In", 0.25, 0.25, 0.2706], ["In", 0.0, 0.5, 0.2706], ["In", 0.25, 0.75, 0.2706], ["In", 0.5, 0.0, 0.2706], ["In", 0.75, 0.25, 0.2706], ["In", 0.5, 0.5, 0.2706], ["In", 0.75, 0.75, 0.2706], ["P", 0.125, 0.375, 0.2255], ["P", 0.375, 0.125, 0.2255], ["P", 0.125, 0.875, 0.2255], ["P", 0.375, 0.625, 0.2255], ["P", 0.625, 0.375, 0.2255], ["P", 0.875, 0.125, 0.2255], ["P", 0.625, 0.875, 0.2255], ["P", 0.875, 0.625, 0.2255], ["In", 0.0, 0.25, 0.1804], ["In", 0.25, 0.0, 0.1804], ["In", 0.0, 0.75, 0.1804], ["In", 0.25, 0.5, 0.1804], ["In", 0.5, 0.25, 0.1804], ["In", 0.75, 0.0, 0.1804], ["In", 0.5, 0.75, 0.1804], ["In", 0.75, 0.5, 0.1804], ["P", 0.125, 0.125, 0.1353], ["P", 0.375, 0.375, 0.1353], ["P", 0.125, 0.625, 0.1353], ["P", 0.375, 0.875, 0.1353], ["P", 0.625, 0.125, 0.1353], ["P", 0.875, 0.375, 0.1353], ["P", 0.625, 0.625, 0.1353], ["P", 0.875, 0.875, 0.1353], ["In", 0.9985, 0.0012, 0.0906], ["In", 0.2551, 0.2485, 0.0873], ["In", 0.0094, 0.497, 0.089], ["In", 0.2515, 0.7467, 0.0889], ["In", 0.4974, 0.0037, 0.0871], ["In", 0.7518, 0.2469, 0.0921], ["In", 0.4981, 0.5017, 0.0907], ["In", 0.7424, 0.7559, 0.0897], ["P", 0.1419, 0.3808, 0.0401], ["P", 0.3798, 0.1311, 0.0336], ["P", 0.1259, 0.8784, 0.0461], ["P", 0.3711, 0.6136, 0.0436], ["P", 0.6195, 0.3668, 0.0493], ["P", 0.8676, 0.1204, 0.0473], ["P", 0.6221, 0.8797, 0.0409], ["P", 0.8743, 0.6271, 0.0464], ["In", 0.0058, 0.2398, 0.009], ["In", 0.2526, 0.9883, 0.9949], ["In", 0.9692, 0.7786, 0.0053], ["In", 0.2886, 0.4778, 0.9855], ["In", 0.5203, 0.261, 0.9892], ["In", 0.7382, 0.0139, 0.9926], ["In", 0.4861, 0.7539, 0.0013], ["In", 0.7715, 0.4683, 0.0118], ["Er", 0.7122, 0.2632, 0.5616], ["O", 0.0318, 0.8585, 0.8786], ["Hf", 0.383, 0.9846, 0.7699], ["Hf", 0.9455, 0.9188, 0.7946], ["O", 0.2798, 0.224, 0.872], ["Er", 0.0693, 0.4601, 0.8525], ["O", 0.1109, 0.6353, 0.8705], ["O", 0.3215, 0.9087, 0.48], ["O", 0.3851, 0.0245, 0.5546], ["Hf", 0.9806, 0.1882, 0.7312], ["Hf", 0.4262, 0.679, 0.7812], ["Hf", 0.7263, 0.4141, 0.8368], ["Hf", 0.3081, 0.6046, 0.8701], ["O", 0.2519, 0.3195, 0.9457], ["Er", 0.1966, 0.162, 0.8087], ["O", 0.4787, 0.6683, 0.8399], ["O", 0.2783, 0.7851, 0.8839], ["O", 0.356, 0.1544, 0.767], ["O", 0.4271, 0.4007, 0.649], ["Hf", 0.1028, 0.8842, 0.5986], ["O", 0.2509, 0.9158, 0.636], ["O", 0.6462, 0.2745, 0.6276], ["O", 0.0731, 0.1397, 0.9608], ["O", 0.5123, 0.2443, 0.9171], ["Hf", 0.4507, 0.1864, 0.5351], ["Er", 0.1474, 0.7209, 0.7682], ["O", 0.101, 0.3608, 0.5922], ["O", 0.8084, 0.6941, 0.5111], ["Er", 0.3127, 0.6984, 0.5799], ["O", 0.5229, 0.341, 0.5407], ["O", 0.5519, 0.6695, 0.952], ["O", 0.3258, 0.4899, 0.5768], ["O", 0.6374, 0.9832, 0.9377], ["O", 0.4878, 0.7633, 0.5899], ["O", 0.2996, 0.9973, 0.8231], ["O", 0.6506, 0.8417, 0.848], ["O", 0.5862, 0.8732, 0.5001], ["O", 0.933, 0.7921, 0.6444], ["O", 0.061, 0.5494, 0.7869], ["Er", 0.6896, 0.5907, 0.5493], ["O", 0.901, 0.0605, 0.7031], ["Hf", 0.2672, 0.3654, 0.6133], ["O", 0.2966, 0.1642, 0.502], ["Hf", 0.5713, 0.7118, 0.6417], ["O", 0.9903, 0.4976, 0.5157], ["O", 0.1837, 0.9429, 0.936], ["Hf", 0.3022, 0.1899, 0.708], ["Hf", 0.6738, 0.2658, 0.7457], ["O", 0.5604, 0.5532, 0.5021], ["Hf", 0.42, 0.4805, 0.5254], ["Hf", 0.2192, 0.7655, 0.9409], ["Hf", 0.8471, 0.6458, 0.6439], ["O", 0.5337, 0.575, 0.679], ["Hf", 0.2314, 0.0064, 0.5212], ["O", 0.751, 0.3073, 0.8882], ["O", 0.5435, 0.9635, 0.7751], ["O", 0.9926, 0.0805, 0.7807], ["O", 0.4773, 0.9907, 0.6244], ["O", 0.9714, 0.8337, 0.5599], ["O", 0.0839, 0.6847, 0.4868], ["O", 0.7847, 0.1672, 0.5102], ["O", 0.634, 0.1439, 0.7021], ["O", 0.7082, 0.546, 0.7943], ["O", 0.2143, 0.1975, 0.6491], ["O", 0.6631, 0.5419, 0.8736], ["Hf", 0.6824, 0.9864, 0.808], ["Er", 0.9873, 0.9786, 0.9298], ["Hf", 0.6482, 0.5814, 0.7306], ["O", 0.6354, 0.4069, 0.711], ["Hf", 0.1419, 0.2144, 0.9113], ["Hf", 0.9583, 0.7026, 0.8902], ["O", 0.4896, 0.8104, 0.6806], ["O", 0.4252, 0.1651, 0.6632], ["O", 0.9009, 0.3648, 0.9825], ["O", 0.9125, 0.5931, 0.5848], ["Er", 0.5579, 0.9288, 0.5632], ["O", 0.7287, 0.1136, 0.7698], ["O", 0.0166, 0.3193, 0.899], ["O", 0.112, 0.0795, 0.8722], ["O", 0.7183, 0.4634, 0.9509], ["Hf", 0.9463, 0.4225, 0.5666], ["O", 0.7143, 0.6824, 0.6841], ["Hf", 0.6013, 0.4287, 0.6468], ["O", 0.3465, 0.2306, 0.5843], ["O", 0.9273, 0.5357, 0.9063], ["O", 0.1547, 0.34, 0.8066], ["O", 0.2449, 0.4489, 0.8741], ["O", 0.8873, 0.443, 0.8253], ["O", 0.9558, 0.2654, 0.6697], ["Hf", 0.1836, 0.92, 0.8606], ["Hf", 0.3673, 0.5116, 0.6921], ["O", 0.3352, 0.6383, 0.5165], ["O", 0.1626, 0.7747, 0.7011], ["O", 0.3414, 0.8106, 0.7549], ["O", 0.7105, 0.9802, 0.655], ["O", 0.9029, 0.256, 0.5761], ["O", 0.8383, 0.8056, 0.9164], ["Hf", 0.1449, 0.6346, 0.6658], ["O", 0.8651, 0.9179, 0.4794], ["O", 0.3045, 0.3609, 0.7227], ["Hf", 0.7508, 0.015, 0.7161], ["Er", 0.8941, 0.0266, 0.5316], ["O", 0.2797, 0.6298, 0.8092], ["O", 0.3735, 0.4003, 0.4752], ["O", 0.3261, 0.6666, 0.6582], ["Hf", 0.8942, 0.5946, 0.7872], ["O", 0.216, 0.4771, 0.6565], ["Hf", 0.9636, 0.6856, 0.5323], ["O", 0.0307, 0.3744, 0.7301], ["O", 0.9616, 0.0078, 0.6069], ["O", 0.5947, 0.5521, 0.6046], ["Hf", 0.8683, 0.3923, 0.9239], ["Hf", 0.6661, 0.1611, 0.9115], ["O", 0.9604, 0.7502, 0.7716], ["Hf", 0.1659, 0.4271, 0.7551], ["O", 0.7859, 0.4721, 0.6488], ["O", 0.2217, 0.5748, 0.7269], ["O", 0.7768, 0.433, 0.5514], ["O", 0.2807, 0.6062, 0.9389], ["O", 0.3346, 0.8292, 0.9806], ["O", 0.1494, 0.1806, 0.7358], ["O", 0.168, 0.0517, 0.5812], ["O", 0.8276, 0.5415, 0.7326], ["O", 0.8345, 0.2955, 0.7368], ["O", 0.7893, 0.9075, 0.7617], ["Hf", 0.3693, 0.3417, 0.9019], ["Hf", 0.8958, 0.4161, 0.6928], ["O", 0.8273, 0.0671, 0.915], ["O", 0.3219, 0.0013, 0.7113], ["Hf", 0.8236, 0.9037, 0.6174], ["O", 0.8446, 0.681, 0.8399], ["O", 0.7502, 0.9569, 0.567], ["O", 0.445, 0.4925, 0.887], ["O", 0.986, 0.5613, 0.6709], ["O", 0.4546, 0.4203, 0.9638], ["O", 0.5794, 0.1263, 0.5739], ["O", 0.6481, 0.0685, 0.8602], ["O", 0.1165, 0.8808, 0.8053], ["O", 0.5986, 0.71, 0.7719], ["O", 0.728, 0.7477, 0.609], ["Hf", 0.5777, 0.1177, 0.6426], ["Er", 0.0366, 0.1871, 0.6175], ["Hf", 0.7387, 0.9214, 0.8944], ["O", 0.2093, 0.8484, 0.5517], ["O", 0.4589, 0.5468, 0.7474], ["Hf", 0.3248, 0.0737, 0.6154], ["O", 0.8397, 0.952, 0.8391], ["O", 0.0513, 0.7374, 0.9503], ["O", 0.8971, 0.9273, 0.9857], ["O", 0.6358, 0.3178, 0.8011], ["Hf", 0.3238, 0.84, 0.6862], ["O", 0.0712, 0.0303, 0.4996], ["Hf", 0.6514, 0.6783, 0.8327], ["O", 0.6743, 0.181, 0.9739], ["O", 0.14, 0.712, 0.6109], ["O", 0.5449, 0.1293, 0.4844], ["Hf", 0.5699, 0.5245, 0.9284]]}, "structure_after_r2scan": {"lattice_angstrom": [[11.81, 0.0, 0.0], [0.0, 11.81, 0.0], [0.0, 0.0, 32.732]], "sites_fractional": [["In", 0.9919, 0.9785, 0.4426], ["In", 0.2764, 0.2679, 0.449], ["In", 0.0148, 0.5358, 0.4524], ["In", 0.2487, 0.7449, 0.4711], ["In", 0.4737, 0.9799, 0.4567], ["In", 0.6963, 0.1925, 0.4564], ["In", 0.5053, 0.5017, 0.4416], ["In", 0.7174, 0.8208, 0.471], ["P", 0.1237, 0.382, 0.4117], ["P", 0.3728, 0.1209, 0.4045], ["P", 0.1321, 0.8555, 0.4072], ["P", 0.3684, 0.6376, 0.4097], ["P", 0.6333, 0.3613, 0.4086], ["P", 0.8657, 0.1262, 0.4075], ["P", 0.6162, 0.8816, 0.406], ["P", 0.8611, 0.6365, 0.4116], ["In", 0.9973, 0.2522, 0.3631], ["In", 0.2435, 0.9944, 0.3618], ["In", 0.9936, 0.7432, 0.3626], ["In", 0.2513, 0.5037, 0.3626], ["In", 0.4986, 0.2469, 0.3608], ["In", 0.7491, 0.9986, 0.3606], ["In", 0.4983, 0.7498, 0.3613], ["In", 0.758, 0.5027, 0.3633], ["P", 0.125, 0.125, 0.3157], ["P", 0.375, 0.375, 0.3157], ["P", 0.125, 0.625, 0.3157], ["P", 0.375, 0.875, 0.3157], ["P", 0.625, 0.125, 0.3157], ["P", 0.875, 0.375, 0.3157], ["P", 0.625, 0.625, 0.3157], ["P", 0.875, 0.875, 0.3157], ["In", 0.0, 0.0, 0.2706], ["In", 0.25, 0.25, 0.2706], ["In", 0.0, 0.5, 0.2706], ["In", 0.25, 0.75, 0.2706], ["In", 0.5, 0.0, 0.2706], ["In", 0.75, 0.25, 0.2706], ["In", 0.5, 0.5, 0.2706], ["In", 0.75, 0.75, 0.2706], ["P", 0.125, 0.375, 0.2255], ["P", 0.375, 0.125, 0.2255], ["P", 0.125, 0.875, 0.2255], ["P", 0.375, 0.625, 0.2255], ["P", 0.625, 0.375, 0.2255], ["P", 0.875, 0.125, 0.2255], ["P", 0.625, 0.875, 0.2255], ["P", 0.875, 0.625, 0.2255], ["In", 0.0, 0.25, 0.1804], ["In", 0.25, 0.0, 0.1804], ["In", 0.0, 0.75, 0.1804], ["In", 0.25, 0.5, 0.1804], ["In", 0.5, 0.25, 0.1804], ["In", 0.75, 0.0, 0.1804], ["In", 0.5, 0.75, 0.1804], ["In", 0.75, 0.5, 0.1804], ["P", 0.125, 0.125, 0.1353], ["P", 0.375, 0.375, 0.1353], ["P", 0.125, 0.625, 0.1353], ["P", 0.375, 0.875, 0.1353], ["P", 0.625, 0.125, 0.1353], ["P", 0.875, 0.375, 0.1353], ["P", 0.625, 0.625, 0.1353], ["P", 0.875, 0.875, 0.1353], ["In", 0.9984, 0.0011, 0.0907], ["In", 0.2557, 0.2492, 0.0868], ["In", 0.0091, 0.4977, 0.0887], ["In", 0.2516, 0.7455, 0.089], ["In", 0.4989, 0.0035, 0.0869], ["In", 0.7529, 0.2455, 0.0914], ["In", 0.4998, 0.4997, 0.0905], ["In", 0.7439, 0.7548, 0.0895], ["P", 0.1454, 0.3856, 0.0398], ["P", 0.3842, 0.1326, 0.0336], ["P", 0.124, 0.8756, 0.0465], ["P", 0.3731, 0.6131, 0.0432], ["P", 0.6211, 0.366, 0.0477], ["P", 0.8689, 0.1189, 0.0457], ["P", 0.6247, 0.8802, 0.0402], ["P", 0.875, 0.6284, 0.0453], ["In", 0.0073, 0.2457, 0.0101], ["In", 0.2592, 0.9835, 0.9987], ["In", 0.9694, 0.7795, 0.0027], ["In", 0.2929, 0.4832, 0.9839], ["In", 0.5264, 0.2618, 0.9866], ["In", 0.7392, 0.0122, 0.9905], ["In", 0.4878, 0.7531, 0.0011], ["In", 0.7736, 0.4686, 0.0107], ["Er", 0.7057, 0.2658, 0.5613], ["O", 0.0316, 0.8658, 0.8853], ["Hf", 0.3749, 0.9885, 0.7681], ["Hf", 0.9407, 0.9142, 0.7871], ["O", 0.2857, 0.2313, 0.8699], ["Er", 0.0709, 0.4673, 0.8507], ["O", 0.1109, 0.641, 0.8686], ["O", 0.3109, 0.9157, 0.4789], ["O", 0.3768, 0.0285, 0.5541], ["Hf", 0.9735, 0.1965, 0.7287], ["Hf", 0.4272, 0.69, 0.7811], ["Hf", 0.7302, 0.4156, 0.8353], ["Hf", 0.3106, 0.6111, 0.8695], ["O", 0.2563, 0.3268, 0.9441], ["Er", 0.2096, 0.1744, 0.8114], ["O", 0.4817, 0.6747, 0.8393], ["O", 0.2746, 0.7936, 0.8836], ["O", 0.3512, 0.1594, 0.7663], ["O", 0.4192, 0.4075, 0.6473], ["Hf", 0.0925, 0.8859, 0.5975], ["O", 0.2404, 0.9174, 0.6352], ["O", 0.6393, 0.2803, 0.626], ["O", 0.0718, 0.1546, 0.959], ["O", 0.5171, 0.247, 0.9147], ["Hf", 0.4434, 0.1907, 0.5351], ["Er", 0.1461, 0.7159, 0.7673], ["O", 0.0927, 0.3607, 0.5909], ["O", 0.7963, 0.6983, 0.5103], ["Er", 0.3037, 0.7047, 0.5793], ["O", 0.5143, 0.3454, 0.5416], ["O", 0.5558, 0.6716, 0.9515], ["O", 0.3148, 0.4968, 0.5763], ["O", 0.6463, 0.9848, 0.9337], ["O", 0.4754, 0.772, 0.5898], ["O", 0.2862, 0.9991, 0.8194], ["O", 0.6561, 0.8431, 0.8459], ["O", 0.5696, 0.8836, 0.501], ["O", 0.9265, 0.7998, 0.6411], ["O", 0.0633, 0.5513, 0.7867], ["Er", 0.6854, 0.5921, 0.5496], ["O", 0.8946, 0.0719, 0.697], ["Hf", 0.2591, 0.3718, 0.6119], ["O", 0.2891, 0.1694, 0.5019], ["Hf", 0.5621, 0.7159, 0.6405], ["O", 0.9814, 0.4972, 0.5154], ["O", 0.1799, 0.946, 0.9422], ["Hf", 0.294, 0.1946, 0.7069], ["Hf", 0.6648, 0.2685, 0.7442], ["O", 0.5567, 0.5587, 0.503], ["Hf", 0.415, 0.4873, 0.5261], ["Hf", 0.2166, 0.7708, 0.9406], ["Hf", 0.84, 0.6532, 0.6432], ["O", 0.5287, 0.5791, 0.6778], ["Hf", 0.2229, 0.0113, 0.5207], ["O", 0.7569, 0.3088, 0.8866], ["O", 0.5329, 0.9627, 0.7774], ["O", 0.9884, 0.0726, 0.7723], ["O", 0.4661, 0.9971, 0.6242], ["O", 0.9637, 0.8363, 0.5575], ["O", 0.0764, 0.6844, 0.4864], ["O", 0.7784, 0.1702, 0.5105], ["O", 0.6247, 0.1479, 0.7003], ["O", 0.7084, 0.5471, 0.793], ["O", 0.2023, 0.1944, 0.6499], ["O", 0.6665, 0.5431, 0.8722], ["Hf", 0.681, 0.9851, 0.8052], ["Er", 0.9953, 0.9983, 0.9311], ["Hf", 0.6445, 0.5869, 0.7294], ["O", 0.6294, 0.4102, 0.7092], ["Hf", 0.1457, 0.2253, 0.9104], ["Hf", 0.9591, 0.7039, 0.8902], ["O", 0.4809, 0.8142, 0.6796], ["O", 0.4164, 0.1745, 0.6623], ["O", 0.9043, 0.3677, 0.9813], ["O", 0.8999, 0.5982, 0.5829], ["Er", 0.5457, 0.9346, 0.5637], ["O", 0.721, 0.1142, 0.7667], ["O", 0.0209, 0.3267, 0.8965], ["O", 0.1183, 0.0847, 0.8729], ["O", 0.7215, 0.465, 0.9497], ["Hf", 0.9361, 0.4264, 0.5668], ["O", 0.7072, 0.6896, 0.6827], ["Hf", 0.5919, 0.434, 0.6448], ["O", 0.3362, 0.234, 0.5843], ["O", 0.9277, 0.5366, 0.9033], ["O", 0.1538, 0.3466, 0.807], ["O", 0.2471, 0.4558, 0.8725], ["O", 0.8902, 0.4417, 0.8223], ["O", 0.9569, 0.2742, 0.6679], ["Hf", 0.1748, 0.9203, 0.8586], ["Hf", 0.3614, 0.5159, 0.692], ["O", 0.3294, 0.645, 0.5169], ["O", 0.1569, 0.7741, 0.7013], ["O", 0.335, 0.8156, 0.7533], ["O", 0.7016, 0.9875, 0.6513], ["O", 0.8912, 0.2606, 0.5772], ["O", 0.826, 0.7907, 0.9141], ["Hf", 0.1381, 0.6359, 0.6651], ["O", 0.8565, 0.9238, 0.4791], ["O", 0.3066, 0.3647, 0.7212], ["Hf", 0.7472, 0.0224, 0.7121], ["Er", 0.8866, 0.0307, 0.5307], ["O", 0.2816, 0.6407, 0.8087], ["O", 0.3691, 0.4072, 0.4757], ["O", 0.3182, 0.6694, 0.6573], ["Hf", 0.8955, 0.593, 0.7844], ["O", 0.2076, 0.4783, 0.656], ["Hf", 0.9529, 0.6885, 0.5306], ["O", 0.0116, 0.3874, 0.731], ["O", 0.9489, 0.0143, 0.6025], ["O", 0.5801, 0.5573, 0.6021], ["Hf", 0.872, 0.3939, 0.9227], ["Hf", 0.6717, 0.1604, 0.9084], ["O", 0.9592, 0.7456, 0.7647], ["Hf", 0.1587, 0.4184, 0.7527], ["O", 0.7765, 0.4806, 0.6457], ["O", 0.2135, 0.5714, 0.726], ["O", 0.7669, 0.4342, 0.5501], ["O", 0.2837, 0.6127, 0.9374], ["O", 0.3367, 0.8272, 0.9806], ["O", 0.1438, 0.2132, 0.7377], ["O", 0.1583, 0.0552, 0.5807], ["O", 0.8205, 0.5456, 0.7298], ["O", 0.8246, 0.2948, 0.7331], ["O", 0.7831, 0.9094, 0.7559], ["Hf", 0.3754, 0.3488, 0.9006], ["Hf", 0.8856, 0.4203, 0.69], ["O", 0.8352, 0.0702, 0.9107], ["O", 0.3117, 0.0077, 0.7098], ["Hf", 0.8135, 0.9088, 0.614], ["O", 0.8508, 0.6819, 0.8364], ["O", 0.7403, 0.9563, 0.5634], ["O", 0.4486, 0.4986, 0.8857], ["O", 0.9778, 0.565, 0.6682], ["O", 0.4592, 0.4232, 0.9614], ["O", 0.572, 0.1296, 0.5733], ["O", 0.6541, 0.0707, 0.8567], ["O", 0.1035, 0.8702, 0.8065], ["O", 0.601, 0.7142, 0.771], ["O", 0.719, 0.7499, 0.6071], ["Hf", 0.5675, 0.1245, 0.6414], ["Er", 0.0282, 0.1904, 0.6157], ["Hf", 0.7501, 0.9212, 0.8911], ["O", 0.2014, 0.8514, 0.551], ["O", 0.4536, 0.5582, 0.7465], ["Hf", 0.3131, 0.0772, 0.6154], ["O", 0.8438, 0.9498, 0.8336], ["O", 0.0524, 0.724, 0.9501], ["O", 0.8993, 0.928, 0.981], ["O", 0.6371, 0.3203, 0.8003], ["Hf", 0.3147, 0.8429, 0.6852], ["O", 0.062, 0.0343, 0.4995], ["Hf", 0.6549, 0.6792, 0.8317], ["O", 0.6796, 0.18, 0.9711], ["O", 0.1326, 0.7139, 0.61], ["O", 0.5372, 0.1388, 0.4839], ["Hf", 0.5746, 0.5283, 0.9275]]}, "definitions": "The barrier for holes is the channel's valence edge less the insulator's, and that for electrons is the insulator's conduction edge less the channel's. By our own rule, the glass's valence edge passes over one filled level for every 20 anions, which in oxides usually puts it 0.2 to 0.7 eV under the highest, and with nitrogen can put it further. Its conduction edge passes over up to as many empty levels that are spread over fewer than ten atoms.", "run_times": ["r²SCAN and HSE06 on the channel's crystal in our DFT code (8 atoms): 28 s on 16 vCPUs (AMD EPYC).", "melt, quench and vibrations of the glass with PET-MAD, 6 runs (87 atoms): 873 to 2,507 s each on 4 vCPUs (AMD EPYC, Intel Xeon).", "r²SCAN relaxation of the glass in our DFT code, 6 runs (87 atoms): 126 to 917 s each on 16 vCPUs (AMD EPYC, Intel Xeon).", "levels of the glass in our DFT code, once with HSE06 and twice with dielectric-dependent PBE0, 6 runs (87 atoms): 383 to 683 s each on 16 vCPUs (Intel Xeon).", "melt and quench of the insulator on the channel with PET-MAD, 10 runs (245 atoms): 851 to 1,421 s each on 16 vCPUs (AMD EPYC).", "r²SCAN relaxation of the stack in our DFT code, 10 runs (245 atoms): 299 to 832 s each on 16 vCPUs (AMD EPYC, Intel Xeon)."]}